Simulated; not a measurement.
{"reaction": "SiH3(NsBu2) + HF → SiH3F + HNsBu2", "what": "Exchange of NsBu2 in (di-sec-butylamino)silane (DSBAS) with HF, in the gas", "ligands": {"NsBu2": "di-sec-butylamido"}, "about": "Each species is calculated as one uncharged molecule in vacuum, in its lowest form found, whatever its form in a real solid, liquid or vapour. Molecules are chosen to fill series, and some have never been made.", "series": ["Exchange of X in SiH3X with HF, in the gas", "Exchange of NsBu2 in SiH3(NsBu2) with a co-reactant, in the gas"], "method": {"program": "The DFT code, in Gaussian basis sets, with all electrons and scalar relativity (X2C).", "structures": "Shapes, conformers and spins were searched with the learned potential OrbMol-v2. The lowest few of each spin were then relaxed in PBE0-D3(BJ), which also gave the harmonic vibrations. That used x2c-TZVPPall on C and H, and the energies' basis on other atoms.", "energies": "Single points on those structures, each with a search for lower electronic states, in x2c-TZVPPall (quadruple zeta from K on) with added diffuse functions, and with no counterpoise correction. Open shells are unrestricted, and so is a singlet where that lowers it. Each species has the spin that is lowest in ωB97M-V, which is the main method. ωB97M(2) is a double hybrid.", "CCSD(T)": "On restricted Hartree–Fock orbitals, in x2c-TZVPPall, plus MP2's change on going to x2c-QZVPPall with added diffuse functions. Hf to Hg instead have cc-pwCVTZ-PP and cc-pwCVQZ-PP, with core potentials. The valence is correlated, with any shells just under it, and the rest is frozen. It isn't extrapolated to a complete basis.", "thermal_terms": "An ideal gas at 1 bar, of rigid rotors with PBE0-D3(BJ)'s unscaled harmonic vibrations. The entropy of modes under about 100 cm⁻¹ is damped by Grimme's formula. Only one conformer counts, so entropies and free energies of floppy molecules are rough. All the methods share these terms, and the spin–orbit shift.", "charges_and_bond_orders": "Intrinsic charges and spin populations come from the DFT code's own form of intrinsic atomic orbitals, and bond orders are Wiberg–Mayer indices in similar orbitals.", "spin_orbit_coupling": "Only degenerate radicals' first-order lowering is counted, from their PBE0 orbitals, or for a free atom from the DFT code's built-in PBE atom."}, "check_against_measurements": "This reaction counts as unchecked, as the check had too few cases like it. On 30 measured exchange enthalpies (nearly all the mean, per ligand, of replacing all of a centre's halides, methyls or hydrides with HF or water), ωB97M-V is off by a mean of 5 kJ/mol (11%), and passes the marks that were set beforehand.", "check_of_the_search": "Of 139 random reactions that were searched again, with 2.5 times the effort and other random starts, 0 of 263 species and 2 of 32 saddles came out over 4 kJ/mol lower. The largest fall in a barrier was 41 kJ/mol (13%). The reaction enthalpies moved by a mean of 0.1 kJ/mol (0.04%). That leaves out 1 whose repeat hadn't ended.", "products_less_reactants": {"enthalpy_at_298_K_kJ_per_mol": {"ωB97M-V": -84.1, "PBE0-D3(BJ)": -78.4, "r²SCAN-D4": -89.1, "ωB97M(2)": -85.0, "CCSD(T)": -85.0}, "agreement": "The 5 values agree on its sign. They span 11 kJ/mol, or 13% of ωB97M-V's.", "its_parts_kJ_per_mol": {"ωB97M-V electronic energy": -87.8, "spin–orbit shift": 0.0, "PBE0-D3(BJ) zero-point energy": 7.4, "heating to 298 K": -3.7}, "PBE0-D3(BJ)_entropy_at_298_K_J_per_mol_K": 23, "ωB97M-V_Gibbs_energy_at_1_bar_kJ_per_mol": {"298 K": -91, "500 K": -96, "700 K": -100}, "D3(BJ)_dispersion's_part_of_PBE0's_value_kJ_per_mol": 15.8}, "barrier": {"path": "One step, in the reactant's spin, in which one molecule of the co-reactant binds to the centre, and passes a hydrogen to the leaving ligand's donor atom. No other mechanism was searched, and one may be faster. Any complex of the two reactants isn't calculated here. Where a Lewis acid meets a base such as NH3 or H2O, the barrier from their complex can be higher by 100 kJ/mol or more.", "search": "It's the lowest found in 48 tries with the learned potential OrbMol-v2, refined in PBE0-D3(BJ). Only the potential's own saddle, which lies close by, was followed downhill to both sides.", "check_against_measurements": "This kind of step is unchecked, as the check had no such case. A check on 9 measured activation energies (of β-hydride elimination from alkyls of B, Al and Ga, and of the decay of SiH4, Si2H6 and GeH4) missed its marks, as only 5 gave a saddle in PBE0. With ωB97M-V added for such saddles, 9 of the same cases give one, and ωB97M-V is off by a mean of 10 kJ/mol (6.3%), and most on Si2H6, whose saddle lies under its products. Its changes between like molecules are 83% off, and too few are clear for a verdict.", "from_the_separate_reactants_to_the_saddle_without_tunnelling": {"enthalpy_at_298_K_kJ_per_mol": {"ωB97M-V": 3.0, "PBE0-D3(BJ)": 2.5, "r²SCAN-D4": -6.0, "ωB97M(2)": 6.5, "CCSD(T)": 12.4}, "agreement": "The 5 values disagree on its sign. They span 18 kJ/mol.", "its_parts_kJ_per_mol": {"ωB97M-V electronic energy": 1.8, "spin–orbit shift": 0.0, "PBE0-D3(BJ) zero-point energy": 8.6, "heating to 298 K": -7.4}, "PBE0-D3(BJ)_entropy_at_298_K_J_per_mol_K": -167, "ωB97M-V_Gibbs_energy_at_1_bar_kJ_per_mol": {"298 K": 53, "500 K": 86, "700 K": 120}, "D3(BJ)_dispersion's_part_of_PBE0's_value_kJ_per_mol": -10.7}, "saddle_in_PBE0-D3(BJ)": {"imaginary_wavenumber_cm⁻¹": 410, "breaking": [{"bond": "F–H", "length_Å": 1.284, "order": 0.26}, {"bond": "Si–N", "length_Å": 1.84, "order": 0.69}], "forming": [{"bond": "N–H", "length_Å": 1.153, "order": 0.57}, {"bond": "Si–F", "length_Å": 2.322, "order": 0.12}], "moving_hydrogen's_intrinsic_charge_e": 0.35, "centre's_intrinsic_charge_e": 0.79, "atoms_Å": "Si 0.000 0.000 0.000; H -0.754 0.934 -0.853; H 0.546 0.470 1.285; H 1.193 -0.385 -0.821; C -2.229 -2.594 2.810; C -0.755 -2.371 2.525; C -0.342 -2.627 1.079; C 1.169 -2.746 0.966; N -0.915 -1.586 0.174; C -1.473 -2.080 -1.120; C -0.485 -2.922 -1.908; C -2.802 -2.798 -0.906; C -3.957 -1.864 -0.588; H -2.854 -1.874 2.283; H -2.433 -2.472 3.875; H -2.539 -3.603 2.527; H -0.156 -3.038 3.149; H -0.474 -1.350 2.800; H -0.787 -3.576 0.769; H 1.665 -1.858 1.363; H 1.503 -2.890 -0.060; H 1.507 -3.600 1.556; H -1.682 -1.176 -1.702; H 0.459 -2.399 -2.058; H -0.282 -3.876 -1.417; H -0.907 -3.143 -2.889; H -3.025 -3.360 -1.817; H -2.686 -3.546 -0.117; H -4.162 -1.205 -1.435; H -3.749 -1.225 0.271; H -4.867 -2.429 -0.378; F -1.980 0.224 1.191; H -1.690 -0.940 0.732"}}, "rates": {"method": "Transition-state theory for this one path, with no tunnelling or recrossing, for a free precursor molecule in 100 Pa of the co-reactant. It's capped where the step or its reverse would outrun the collisions of hard spheres 5 Å across. Where the two bind by over about 90 kJ/mol, most of the precursor can be held as their complex, and reacts more slowly than this. It's the forward rate alone, in the high-pressure limit, so a small molecule at a reactor's pressure can be far slower, and a surface far faster. The rates aren't checked against measurements, and an error of 10 kJ/mol changes one 8-fold at 300 °C. The methods share their entropies, whose error can be tenfold too, and isn't in the spread.", "200 °C": {"log10_of_the_rate_per_s": {"ωB97M-V": 1.0, "PBE0-D3(BJ)": 1.0, "r²SCAN-D4": 1.9, "ωB97M(2)": 0.6, "CCSD(T)": -0.1}, "spread_across_methods_in_powers_of_ten": 2.0, "in_ωB97M-V": {"set_by": "the saddle", "ΔH_kJ_per_mol": 1, "log10_of_the_prefactor_of_exp(−ΔH/RT)_per_s": 1.1}}, "300 °C": {"log10_of_the_rate_per_s": {"ωB97M-V": 1.1, "PBE0-D3(BJ)": 1.1, "r²SCAN-D4": 1.9, "ωB97M(2)": 0.8, "CCSD(T)": 0.2}, "spread_across_methods_in_powers_of_ten": 1.7, "in_ωB97M-V": {"set_by": "the saddle", "ΔH_kJ_per_mol": 1, "log10_of_the_prefactor_of_exp(−ΔH/RT)_per_s": 1.2}}, "400 °C": {"log10_of_the_rate_per_s": {"ωB97M-V": 1.2, "PBE0-D3(BJ)": 1.2, "r²SCAN-D4": 1.9, "ωB97M(2)": 0.9, "CCSD(T)": 0.5}, "spread_across_methods_in_powers_of_ten": 1.4, "in_ωB97M-V": {"set_by": "the saddle", "ΔH_kJ_per_mol": 0, "log10_of_the_prefactor_of_exp(−ΔH/RT)_per_s": 1.2}}}, "species": [{"species": "SiH3(NsBu2)", "name": "(di-sec-butylamino)silane (DSBAS)", "formula": "C8H21NSi", "spin": "singlet", "starts_relaxed": {"by the learned potential": 32, "by DFT, until clearly higher": 2}, "in_PBE0-D3(BJ)": {"bonds_to_the_centre": [{"ligand": "H", "count": 2, "distances_Å": {"Si–H": 1.486}, "bond_order": 0.94, "relaxed_force_constant_N_per_m": 278, "ligand's_intrinsic_charge_e": -0.13}, {"ligand": "H", "count": 1, "distances_Å": {"Si–H": 1.496}, "bond_order": 0.89, "relaxed_force_constant_N_per_m": 265, "ligand's_intrinsic_charge_e": -0.17}, {"ligand": "NsBu2", "count": 1, "distances_Å": {"Si–N": 1.716}, "bond_order": 0.9, "relaxed_force_constant_N_per_m": 427, "ligand's_intrinsic_charge_e": -0.32}], "angles_degrees": {"H–Si–H": [107, 110], "H–Si–N": [108, 110, 115]}, "centre's_charge_e": {"intrinsic": 0.76, "Bader": 2.83}, "dipole_moment_D": 1.3, "highest_filled_level_eV": -6.19, "orbital_gap_eV": 5.99, "zero_point_energy_kJ_per_mol": 728.0, "entropy_at_298_K_J_per_mol_K": 487, "strongest_harmonic_infrared_bands_[cm⁻¹,km/mol]": [[971, 213], [1218, 132], [2151, 168], [2213, 204], [3117, 130]], "atoms_Å": "Si 0.000 0.000 0.000; H -1.034 0.853 -0.642; H 0.290 0.497 1.370; H 1.255 0.167 -0.796; C -0.553 -3.335 3.502; C -0.824 -2.279 2.444; C -0.166 -2.561 1.093; C 1.353 -2.630 1.188; N -0.607 -1.604 0.080; C -1.311 -2.136 -1.085; C -0.472 -3.127 -1.884; C -2.675 -2.719 -0.719; C -3.645 -1.681 -0.187; H -0.826 -4.331 3.143; H -1.133 -3.140 4.405; H 0.499 -3.365 3.792; H -0.494 -1.298 2.801; H -1.900 -2.197 2.276; H -0.516 -3.548 0.773; H 1.764 -1.683 1.550; H 1.788 -2.835 0.209; H 1.678 -3.413 1.875; H -1.504 -1.276 -1.740; H 0.484 -2.684 -2.168; H -0.267 -4.035 -1.311; H -0.995 -3.427 -2.794; H -3.094 -3.197 -1.610; H -2.539 -3.521 0.014; H -3.864 -0.926 -0.946; H -3.228 -1.164 0.678; H -4.591 -2.135 0.113"}}, {"species": "HF", "name": "hydrogen fluoride", "formula": "HF", "smiles": "F", "spin": "singlet"}, {"species": "SiH3F", "name": "fluorosilane", "formula": "H3FSi", "spin": "singlet", "starts_relaxed": {"by the learned potential": 16, "by DFT, until clearly higher": 3}, "in_PBE0-D3(BJ)": {"bonds_to_the_centre": [{"ligand": "H", "count": 3, "distances_Å": {"Si–H": 1.481}, "bond_order": 0.93, "relaxed_force_constant_N_per_m": 290, "ligand's_intrinsic_charge_e": -0.15}, {"ligand": "F", "count": 1, "distances_Å": {"Si–F": 1.601}, "bond_order": 0.66, "relaxed_force_constant_N_per_m": 518, "ligand's_intrinsic_charge_e": -0.57}], "angles_degrees": {"F–Si–H": [108], "H–Si–H": [111]}, "centre's_charge_e": {"intrinsic": 1.01, "Bader": 2.88}, "dipole_moment_D": 1.3, "highest_filled_level_eV": -9.79, "orbital_gap_eV": 9.32, "zero_point_energy_kJ_per_mol": 71.4, "entropy_at_298_K_J_per_mol_K": 239, "strongest_harmonic_infrared_bands_[cm⁻¹,km/mol]": [[717, 103], [871, 65], [954, 155], [979, 183], [2250, 287]], "atoms_Å": "Si 0.000 0.000 0.000; H 0.004 1.118 -0.970; H -0.949 0.270 1.104; H 1.362 -0.237 0.529; F -0.480 -1.324 -0.762"}}, {"species": "HNsBu2", "name": "di-sec-butylamine", "formula": "C8H19N", "smiles": "CC[C@H](C)N[C@@H](C)CC", "spin": "singlet"}], "run_times": ["search over shapes, conformers and spins, with the learned potential OrbMol-v2, 4 runs (2 to 31 atoms): 10 to 157 s each on 4 vCPUs (AMD EPYC, Intel Xeon).", "PBE0-D3(BJ) relaxations and vibrations, in the DFT code (31 atoms): 123 s on 16 vCPUs (AMD EPYC).", "single points in four functionals, with PBE0's charges and bond orders, in the DFT code, 2 runs (31 to 33 atoms): 116 to 145 s each on 16 vCPUs (AMD EPYC).", "PBE0-D3(BJ) relaxations and vibrations, in the DFT code, 2 runs (2 to 5 atoms): 4 to 22 s each on 4 vCPUs (AMD EPYC).", "single points in four functionals, with PBE0's charges and bond orders, in the DFT code, 2 runs (2 to 5 atoms): 9 to 12 s each on 4 vCPUs (AMD EPYC).", "PBE0-D3(BJ) relaxations and vibrations, in the DFT code (28 atoms): 186 s on 8 vCPUs (AMD EPYC).", "single points in four functionals, with PBE0's charges and bond orders, in the DFT code (28 atoms): 158 s on 8 vCPUs (AMD EPYC).", "CCSD(T) in a triple-zeta basis, and MP2 in a quadruple-zeta one, in the DFT code, 2 runs (31 to 33 atoms): 32 to 54 s each on one H200.", "CCSD(T) in a triple-zeta basis, and MP2 in a quadruple-zeta one, in the DFT code, 2 runs (2 to 5 atoms): 3 to 4 s each on 4 vCPUs (AMD EPYC).", "CCSD(T) in a triple-zeta basis, and MP2 in a quadruple-zeta one, in the DFT code (28 atoms): 606 s on 32 vCPUs (AMD EPYC).", "search for the saddle point, with the learned potential OrbMol-v2 (33 atoms): 1,341 s on 4 vCPUs (AMD EPYC).", "PBE0-D3(BJ) saddle search and vibrations, in the DFT code (33 atoms): 145 s on 16 vCPUs (AMD EPYC)."]}